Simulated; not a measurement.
{"material": "bilayer HfNCl", "family": "bilayers of layered halides, oxides and other crystals", "design": {"layer": "HfNCl"}, "joint": "bilayer HfNCl", "method": "Two layers in vacuum, at 0 K, with their atoms and lattice relaxed in r²SCAN+rVV10 (PAW, 500 eV, and 700 eV for the lattice). They are also pressed up to 1.2 Å closer and relaxed again, and the lower minimum is kept. Stiffnesses are those between the layers' centres of mass, with each plane of atoms free to move as a whole, and that for shear is the mean of two directions. The parted layers keep the joint's lattice. Where a crystal has two unlike gaps that alternate, only one is calculated. Band gaps are found on a k-mesh, where any spin–orbit shift is r²SCAN's, and any shift to HSE06 is interpolated from a mesh that may be coarser. Energies and forces have no spin–orbit coupling or dipole correction. No other stacking, magnetic order or charge-density wave is sought.", "check_against_measurements": {"summary": "The gap was compared with those of 43 bulk crystals (Crystallography Open Database), 36 of them with halogens outermost. On the 40 that gave a value it was 0.02 Å too wide on average, and 0.11 Å off in a change between two of them, against 1.0 Å for predicting none. Only three had gaps under 2 Å, which came out about 0.16 Å too narrow, and without them the error is 0.09 Å against 0.46. All but one had at most 8 atoms in a layer's cell, as only half of the list does. The comparison leaves out hydroxides, which are unchecked, and five layers with pnictogens outermost that had been compared earlier, one of which was 1.1 Å wider than its bulk crystal. The stiffnesses were compared with 13 crystals' each, nearly all from a bulk crystal's elastic constants or vibrations, which needn't be a bilayer's. A change in the shear stiffness was off by a factor of 2.3, against 2.7 for predicting none, and one in the normal stiffness by a factor of 2.6, which is no better than predicting none. Without that same pnictogen the factors are 1.5 and 1.9. The work of separation is unchecked.", "properties": {"gap between the layers": {"bar": "met", "least_change_taken_as_resolved": "0.35 Å"}}, "failed": {"normal stiffness": "an error in a change of 0.96 in the logarithm, against a bar of 0.25 and 0.88 for predicting no change"}}, "start": "The layers began as they lie in a library's structure of the crystal, in space group 166, which a learned potential had relaxed. Their gap began at 3.36 Å. Once relaxed, they were pressed 1.2 Å closer and relaxed again, which led to the same energy, within 0.002 J/m².", "spins": "The calculation has no spin polarisation, since parallel spins didn't lower the energy of one layer, as it began, by over 5 meV a cell.", "k_mesh": [17, 17], "values": {"normal_stiffness_GPa_per_nm": 49.9, "breathing_mode_per_cm": 20.2, "breathing_mode_share_of_rigid_motion": 1.0, "shear_stiffness_GPa_per_nm": 11.3, "shear_modes_per_cm": [9.6, 9.6], "gap_between_outermost_nuclei_angstrom": 3.024, "nearest_atoms": "Cl–Cl", "nearest_distance_angstrom": 3.66, "work_of_separation_J_per_m2": 0.248, "rigid_pull_angstrom_and_J_per_m2": [[-0.3565, 0.052], [-0.1765, 0.0104], [0.0035, 0.0], [0.1835, 0.0075], [0.3635, 0.0241], [0.5435, 0.0446], [0.7235, 0.0658], [0.9035, 0.086], [1.0835, 0.1044]], "one_layer_as_it_lies_in_the_joint": {"method": "HSE06 plus r²SCAN's spin–orbit shift", "band_gap_eV": 3.39}, "bilayer": {"method": "HSE06 plus r²SCAN's spin–orbit shift", "band_gap_eV": 3.29}}, "structure_before_relaxing": {"lattice_angstrom": [[3.5959, 0.0, 0.0], [-1.7979, 3.1141, 0.0], [0.0, 0.0, 30.24]], "symbols": ["Hf", "N", "Hf", "N", "Cl", "Cl", "Hf", "N", "Hf", "N", "Cl", "Cl"], "positions_angstrom": [[0.0, 0.0, 9.049], [0.0, 0.0, 11.2], [1.798, 1.038, 11.631], [1.798, 1.038, 9.481], [0.0, 2.076, 7.239], [0.0, 2.076, 13.442], [1.798, 1.038, 18.609], [1.798, 1.038, 20.759], [0.0, 2.076, 21.191], [0.0, 2.076, 19.04], [0.0, 0.0, 16.798], [0.0, 0.0, 23.001]], "layer": [0, 0, 0, 0, 0, 0, 1, 1, 1, 1, 1, 1]}, "structure": {"lattice_angstrom": [[3.5644, 0.0, 0.0], [-1.7822, 3.0869, 0.0], [0.0, 0.0, 30.24]], "symbols": ["Hf", "N", "Hf", "N", "Cl", "Cl", "Hf", "N", "Hf", "N", "Cl", "Cl"], "positions_angstrom": [[0.0, 0.0, 9.198], [0.0, 0.0, 11.356], [1.782, 1.029, 11.803], [1.782, 1.029, 9.646], [0.0, 2.058, 7.393], [0.0, 2.058, 13.606], [1.782, 1.029, 18.433], [1.782, 1.029, 20.591], [0.0, 2.058, 21.038], [0.0, 2.058, 18.881], [0.0, 0.0, 16.63], [0.0, 0.0, 22.843]], "layer": [0, 0, 0, 0, 0, 0, 1, 1, 1, 1, 1, 1]}, "run_times": ["r²SCAN+rVV10 single points (6 atoms): 16 s on 4 vCPUs (Intel Xeon).", "r²SCAN+rVV10 single points (6 atoms): 18 s on 16 vCPUs (Intel Xeon).", "r²SCAN+rVV10 relaxation of the lattice in the DFT code, 2 runs (12 atoms): 51 to 124 s each on 16 vCPUs (AMD EPYC).", "r²SCAN+rVV10 relaxation (12 atoms): 9 s on 16 vCPUs (AMD EPYC).", "r²SCAN+rVV10 relaxation, 2 runs (6 atoms): 50 s each on 4 vCPUs (Intel Xeon).", "r²SCAN+rVV10 single points, 7 runs (12 atoms): 31 to 399 s each on 16 vCPUs (AMD EPYC).", "r²SCAN+rVV10 band edges, 4 runs (6 to 12 atoms): 5 to 14 s each on 16 vCPUs (AMD EPYC, Intel Xeon).", "r²SCAN spin–orbit band edges, 2 runs (6 to 12 atoms): 30 to 155 s each on 16 vCPUs (AMD EPYC, Intel Xeon).", "HSE06 band edges, 2 runs (6 to 12 atoms): 11 to 33 s each on 16 vCPUs (AMD EPYC)."]}